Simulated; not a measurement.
{"formula": "CuMnTe4", "space_group": "P2/m", "property": "surface energy and work function", "of": {"face": "(1 0 -1)", "termination": "half a plane of Cu, with Te at 0.27 Å beneath it as cut"}, "method": {"name": "r²SCAN+rVV10 on a slab", "program": "dft", "known_error": "In our r²SCAN tests on four faces of Fe and Ni, work functions were 0.25 to 1.0 eV too low, and Fe's mean surface energy matched measurement; other magnets' are untested."}, "notes": ["The slab was started in the crystal's magnetic order, and no other was tried at the face.", "The surface stress is rough: in our test on one face of a metal, it went from 0.8 to 1.9 N/m with the mesh and the thickness.", "The moments are sizes, for each element's outermost atoms, however deep those lie. Each is within a sphere whose radius is about 0.4 of its atom's shortest bond, so a change in that bond at the face changes the value by that alone.", "The cut leaves half of one plane on each side, and a face that ends in a whole plane can have very different values.", "The cut breaks 8.5 Cu–Te (2.57 to 3.09 Å) and 2.8 Te–Te (2.85 Å) bonds per nm², for the two new faces together.", "The slab is bare and stoichiometric. A learned potential (PET-OMat) chose its cut and starting positions, from which r²SCAN+rVV10 relaxed it. A reconstruction may have been missed, and no other thickness was tried.", "The values leave out spin–orbit coupling.", "The remaining notes are on the crystal's structure and ground state.", "r²SCAN+rVV10 can give a metal moments that are too large, or that the real one lacks, and can choose the wrong order."], "caution": "Some of these results are doubtful; see the notes after them.", "structure": {"cell": {"a": 5.572, "b": 3.956, "c": 7.104, "beta": 91.07}, "sites": [["Cu", "1a", 0, 0, 0], ["Mn", "1f", 0, 0.5, 0.5], ["Te", "2m", 0.3053, 0, 0.3672], ["Te", "2n", 0.2185, 0.5, 0.8475]], "relaxed_in": "r²SCAN+rVV10", "starting_structure": "a calculated one from the Alexandria database", "slab": {"atoms": 36, "thickness_A": 13.3, "surface_cell": {"a": 7.91, "b": 8.95, "gamma": 90.0}}}, "values": {"surface_energy_J_per_m2": 0.5, "work_function_eV": 5.11, "tensile_surface_stress_averaged_over_directions_N_per_m": 0.5, "outer_atoms_move_out_from_slab_middle_A": {"Cu": -1.04}, "moment_within_spheres_of_topmost_atoms_μB": {"Mn": 3.44}, "their_moment_within_spheres_in_the_crystal_μB": {"Mn": 3.91}}, "ground_state": {"method": "r²SCAN+rVV10", "program": "dft", "energy_above_hull_meV_per_atom": 38, "magnetic_order": "ferromagnetic", "kind_of_order_is_decided_in_this_method": false}, "notes_on_the_results": {"notes": ["Relaxing forms new Cu–Mn bonds of 2.79 Å.", "It moves Cu atoms by up to 1.5 Å, so the values are of a face that has rearranged, and may no longer end as it was cut.", "Another cut of this face gives 0.44 J/m², as the mean of its two sides.", "The remaining notes are on the crystal's structure and ground state.", "Another structure of this formula, one built by analogy with a form of CuMnSe₄, in space group P2_1/c, lies 17 meV per atom below the crystal.", "The magnetic order is undecided, since the lowest states are too close to rank with confidence."]}, "run_times": {"this_property": ["The learned potential PET-OMat, first guess at the structure, which DFT may not use (6 atoms): 9 s on 4 vCPUs (AMD EPYC).", "The learned potential PET-OMat, screening and relaxations of candidate slabs, 3 runs (at most 96 atoms): from 55 s (1 face) to 4.8 min (13 faces) on 16 vCPUs (AMD EPYC), summing to 7.3 min.", "r²SCAN+rVV10 relaxation in a fixed cell, 6 runs (spin-polarised, cell with vacuum): from 31 s (12 atoms, 70 k-points, 6 steps) to 3.9 min (36 atoms, 25 k-points, 7 steps) on 16 vCPUs, summing to 15 min.", "r²SCAN+rVV10 single point, 12 runs (spin-polarised): from 25 s (6 atoms, 1,400 k-points) to 6.6 min (36 atoms, 49 k-points, cell with vacuum) on 16 vCPUs, summing to 23 min.", "Together these used 12 vCPU-hours.", "These runs were for 6 cuts of its faces together."]}}